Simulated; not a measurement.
{"formula": "YAg2F6", "space_group": "Immm", "property": "electric field gradients and quadrupole couplings", "method": {"name": "r²SCAN", "program": "dft", "known_error": "In our tests on 74 crystals, none a known magnet or with a U, 83 quadrupole couplings lay typically 10% from the measured ones, but small ones can be far off, and in four salts with nearly degenerate d orbitals Fe's Mössbauer splittings were mostly 1.6 to 3 times too large."}, "notes": ["The gradients are for atoms at rest. Vzz is the tensor's principal value of largest size. A site's number counts its element's sites in the structure's order.", "The gradients are those of the magnetic state, whose order, uneven filling of the orbitals or slight distortion can give a site a gradient or an asymmetry that the structure's symmetry forbids. Where it makes a site's atoms differ, the largest is given.", "The remaining notes are on the crystal's structure and ground state.", "Without a U, r²SCAN can turn an insulating oxide or halide with moments into a metal.", "r²SCAN can give a metal moments that are too large, or that the real one lacks, and can choose the wrong order."], "caution": "Some of these results are doubtful; see the notes after them.", "structure": {"cell": {"a": 3.736, "b": 5.462, "c": 12.158}, "sites": [["Ag", "4i", 0, 0, 0.3307], ["Y", "2a", 0, 0, 0], ["F", "4h", 0, 0.2712, 0.5], ["F", "8l", 0, 0.2491, 0.1539]], "relaxed_in": "r²SCAN", "starting_structure": "a calculated one from the Alexandria database"}, "values": {"sites": {"Ag": {"Vzz_1e21_V_per_m2": -13.3, "asymmetry": 0.38, "Vzz_axis": "along c"}, "Y": {"Vzz_1e21_V_per_m2": -3.83, "asymmetry": 0.74}, "F1": {"Vzz_1e21_V_per_m2": 1.27, "asymmetry": 0.49}, "F2": {"Vzz_1e21_V_per_m2": 4.53, "asymmetry": 0.75}}}, "ground_state": {"method": "r²SCAN", "program": "dft", "energy_above_hull_meV_per_atom": 47, "magnetic_order": "ferromagnetic", "kind_of_order_is_decided_in_this_method": false}, "notes_on_the_results": {"notes": ["By Löwdin's projections, Ag's d orbitals hold 9.64 electrons, and dxy + dx²−y² − (dxz + dyz)/2 − dz² is −0.33, with z along the axis of Vzz. These counts move charge from anions to cations, so they compare only between sites with like neighbours, and to about 0.03 electron. A positive imbalance makes Vzz more positive, but uneven p orbitals, which aren't counted, often outweigh it.", "At Y, F1 and F2, a coarser mesh of k-points may change the gradient by up to a quarter, or by 0.04 × 10²¹ V/m² where it is small.", "The remaining notes are on the crystal's structure and ground state.", "The magnetic order is undecided, since the lowest states are too close to rank with confidence."]}, "run_times": {"this_property": ["r²SCAN single point with electric field gradients, 2 runs (9 atoms, spin-polarised): 42 s (1,536 k-points) and 85 s (3,645 k-points) on 16 vCPUs (AMD EPYC).", "r²SCAN single point (9 atoms, 768 k-points, spin-polarised): 35 s on 16 vCPUs (AMD EPYC).", "Together these used 43 vCPU-minutes."]}}